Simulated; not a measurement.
{"material": "TiSb on GaP(001)", "family": "metallic compounds on III–V and II–VI semiconductors", "design": {"semiconductor": "GaP", "face": "(001)", "contact": "TiSb"}, "name": "TiSb on GaP(001)", "semiconductor": "GaP", "semiconductor_face": "(001)", "contact": "TiSb", "contact_structure": "relaxed from COD 1531830", "contact_space_group": "P6_3/mmc", "spin": "none, so any magnetic order is left out", "terminating_element": null, "segregated_element": null, "method": "Periodic cells of alternating semiconductor and contact, each with two interfaces and its own orientation of the contact, which takes the strain. The learned potential PET-MAD chose each cell's endings and arrangement. Our DFT code then relaxed all but the semiconductor's middle in r²SCAN (PAW, 480 eV). A barrier joins r²SCAN's Fermi level to the bulk's HSE06 band edges through the electrostatic potential in that middle, with spin–orbit coupling in the valence edge. It and the interface energy are means of the cell's two interfaces. The interface energy is against the bulk semiconductor and the strained contact, whose strain energy is the learned potential's, at the chemical potentials given, which are in the middle of any range that is left free, and against the pure element for any added atoms. That with no reservoir has each cell at the potentials that favour it least, of those that the two crystals allow. A relaxation has settled once its forces are under 0.12 eV/Å and the next step promises under 0.03 eV, or once they are under 0.35 eV/Å and two steps have gained under 0.03 eV.", "check_against_measurements": {"summary": "This method failed its comparison with measurements on such contacts. Against 47 published barriers of cleanly laid contacts on III–V crystals, nearly all pure metals and two on an antimony-covered face, it was 0.30 eV off (root mean square), and 0.19 eV too low on average. The difference between two contacts on one crystal was 0.22 eV off, which is worse than the 0.17 eV of predicting none, though the difference between two semiconductors under one metal did beat that. These compounds, the ordered alloys and interface energies are unchecked. So these values are this method's, and aren't known to be a real contact's.", "properties": {}}, "notes": ["every interface is clean and at 0 K; the search lets the outer 3 to 4 Å of each crystal mix, which for a reactive metal can take up most or all of the contact, as that may be only 11 Å thick", "the search is short and can miss the lowest arrangement, and the barriers have no image lowering or band bending", "the k-mesh is shifted to leave out the zone's centre, so states at a band's very edge aren't sampled; a negative barrier means that the Fermi level lies in the band, and its size is rough", "VASP supplied the band edges' small steps from the k-mesh to the true extrema, and the spin–orbit shift"], "caution": "Some of these results are doubtful; see the notes after them.", "electron_barrier_eV": 0.99, "hole_barrier_eV": 1.24, "hse06_band_gap_eV": 2.23, "interface_energy_J_per_m2": 0.43, "interface_energy_with_no_reservoir_J_per_m2": 1.2, "values_are": "means over the cells", "cells_without_a_result": 0, "barrier_standard_error_eV": 0.16, "barrier_standard_error_is": "from the difference between a cell's two interfaces", "chemical_potentials_against_the_elements_eV": {"Ga": -0.53, "P": -0.53, "Ti": -0.58, "Sb": -0.58}, "cells": [{"contact_face": "(10-11)", "contact_strains_percent": [4.7, -1.6], "area_angstrom2": 89.1, "formula": "Ga48P54Sb24Ti31", "electron_barrier_eV": 0.99, "hole_barrier_eV": 1.24, "interface_energy_J_per_m2": 0.52, "rough_electron_barriers_at_the_semiconductors_upper_and_lower_faces_from_the_field_in_its_middle_eV": [1.24, 0.74], "depth_of_the_deepest_atom_whose_bonding_differs_from_the_bulks_angstrom": 4.0, "k_mesh": [4, 2, 1], "largest_force_eV_per_angstrom": 0.054, "relaxation_settled": true, "thickest_mixed_layer_angstrom": 1.2, "contact_atoms": 55, "contact_atoms_over_3.6_angstrom_from_the_semiconductors": 31, "structure_from_the_learned_potential": {"lattice_angstrom": [[-7.707, 0.0, 0.0], [-3.854, -11.561, 0.0], [0.837, 3.926, 36.674]], "species": ["Ti", "Ti", "Ti", "Sb", "Sb", "Sb", "Sb", "Ti", "Ti", "Sb", "Ti", "Sb", "Ti", "Ti", "Ti", "P", "P", "Ti", "P", "P", "P", "P", "Ti", "Ga", "Ga", "Ga", "Ga", "Ga", "Ga", "P", "P", "P", "P", "P", "P", "Ga", "Ga", "Ga", "Ga", "Ga", "Ga", "P", "P", "P", "P", "P", "P", "Ga", "Ga", "Ga", "Ga", "Ga", "Ga", "P", "P", "P", "P", "P", "P", "Ga", "Ga", "Ga", "Ga", "Ga", "Ga", "P", "P", "P", "P", "P", "P", "Ga", "Ga", "Ga", "Ga", "Ga", "Ga", "P", "P", "P", "P", "P", "P", "Ga", "Ga", "Ga", "Ga", "Ga", "Ga", "P", "P", "P", "P", "P", "P", "Ga", "Ga", "Ga", "Ga", "Ga", "Ga", "P", "P", "P", "P", "P", "P", "Ga", "Ga", "Ga", "Ga", "Ga", "Ga", "P", "Ti", "P", "P", "P", "P", "P", "Ti", "Ti", "Ti", "Ti", "Sb", "Sb", "Ti", "Sb", "Ti", "Ti", "Sb", "Sb", "Sb", "Ti", "Ti", "Ti", "Sb", "Sb", "Sb", "Ti", "Ti", "Ti", "Sb", "Sb", "Sb", "Ti", "Ti", "Ti", "Sb", "Sb", "Sb", "Ti", "Ti", "Ti", "Sb", "Sb", "Sb"], "cartesian_positions_angstrom": [[-6.97, -1.362, -14.774], [-4.29, -9.234, -14.63], [-5.45, -5.59, -14.647], [-4.44, -1.01, -13.518], [-9.437, -8.542, -13.518], [-2.945, -4.922, -13.512], [-6.801, -3.634, -13.23], [-7.11, -10.112, -13.042], [-1.798, -2.405, -13.11], [-4.547, -11.397, -12.913], [-8.114, -6.062, -12.887], [-5.779, -7.657, -12.788], [-9.767, -10.709, -11.74], [-3.356, -7.159, -11.752], [-4.298, -3.283, -11.635], [-5.755, -1.489, -10.734], [-2.363, -2.134, -10.709], [-7.737, -2.954, -10.829], [-7.564, -9.989, -10.475], [-7.875, -5.466, -10.407], [-3.642, -9.296, -10.413], [-4.008, -5.386, -10.229], [-3.904, -0.616, -9.505], [-5.613, -9.55, -9.084], [-9.525, -9.503, -8.969], [-5.955, -5.731, -8.979], [-2.011, -5.65, -8.938], [-1.323, -1.998, -8.583], [-6.461, -1.947, -8.538], [-5.784, -11.494, -7.587], [-9.578, -11.483, -7.521], [-5.796, -7.691, -7.611], [-9.583, -7.628, -7.562], [-5.849, -3.894, -7.445], [-1.958, -3.872, -7.387], [-7.684, -7.695, -6.164], [-7.735, -3.888, -6.063], [-3.848, -7.699, -6.203], [-3.909, -3.849, -6.101], [-3.827, -0.002, -6.083], [-7.71, 0.018, -6.106], [-7.708, -5.781, -4.769], [-7.708, -1.927, -4.769], [-3.854, -5.781, -4.769], [-3.854, -1.927, -4.769], [-7.708, -9.634, -4.769], [-3.854, -9.634, -4.769], [-5.781, -9.634, -3.406], [-5.781, -5.781, -3.406], [-9.634, -9.634, -3.406], [-1.927, -5.781, -3.406], [-1.927, -1.927, -3.406], [-5.781, -1.927, -3.406], [-5.781, -7.708, -2.044], [-5.781, -3.854, -2.044], [-9.634, -7.708, -2.044], [-1.927, -3.854, -2.044], [-1.927, 0.0, -2.044], [-5.781, 0.0, -2.044], [-3.854, -11.561, -0.681], [-3.854, -7.708, -0.681], [-7.708, -11.561, -0.681], [-7.708, -7.708, -0.681], [-7.708, -3.854, -0.681], [-3.854, -3.854, -0.681], [-3.854, -9.634, 0.681], [-3.854, -5.781, 0.681], [-7.708, -9.634, 0.681], [-7.708, -5.781, 0.681], [-7.708, -1.927, 0.681], [-3.854, -1.927, 0.681], [-5.781, -1.927, 2.044], [-9.634, -9.634, 2.044], [-1.927, -1.927, 2.044], [-5.781, -9.634, 2.044], [-5.781, -5.781, 2.044], [-9.634, -5.781, 2.044], [-5.781, 0.0, 3.406], [-9.634, -7.708, 3.406], [-1.927, 0.0, 3.406], [-5.781, -7.708, 3.406], [-5.781, -3.854, 3.406], [-1.927, -3.854, 3.406], [-3.854, -3.854, 4.769], [-7.708, -11.561, 4.769], [-7.708, -3.854, 4.769], [-3.854, -11.561, 4.769], [-3.854, -7.708, 4.769], [-7.708, -7.708, 4.769], [-3.906, -1.918, 6.152], [-7.663, -9.629, 6.175], [-7.664, -1.931, 6.132], [-3.823, -9.638, 6.116], [-3.93, -5.793, 6.11], [-7.684, -5.775, 6.136], [-9.676, -5.851, 7.358], [-1.913, -1.908, 7.394], [-9.63, -9.627, 7.495], [-5.689, -9.628, 7.533], [-5.802, -1.942, 7.618], [-5.796, -5.783, 7.589], [-2.181, -3.878, 8.63], [-9.55, -7.672, 8.814], [-1.837, -0.06, 8.855], [-9.797, -11.506, 8.931], [-5.582, -7.716, 8.957], [-5.862, -3.873, 9.042], [-8.038, -4.082, 9.946], [-7.728, -11.524, 9.923], [-7.58, -7.837, 10.143], [-3.626, -7.37, 10.353], [-0.24, -0.16, 10.707], [-3.194, -3.336, 10.704], [-7.515, -5.894, 11.552], [-5.744, -4.04, 11.599], [-1.146, -2.407, 11.604], [-7.185, -10.036, 11.655], [-4.827, -1.757, 11.768], [-3.694, -5.378, 11.835], [-10.446, -8.772, 11.986], [-9.547, -11.004, 11.978], [-2.743, -0.718, 12.81], [-9.104, -4.529, 12.824], [-8.162, -8.154, 12.83], [-5.478, -7.742, 13.956], [-0.145, -0.052, 13.96], [-5.319, -1.551, 14.192], [-6.683, -3.956, 14.22], [-4.197, -5.282, 14.319], [-10.651, -9.015, 14.353], [-8.096, -10.52, 14.636], [-2.837, -2.862, 14.675], [-9.37, -6.575, 14.761], [-5.52, -9.928, 15.694], [-6.768, -6.173, 15.891], [-8.112, -2.117, 15.838], [-10.824, -9.323, 17.171], [-4.324, -5.473, 17.175], [-5.631, -1.658, 17.122], [-8.302, -10.727, 17.458], [-9.456, -6.89, 17.475], [-3.069, -2.997, 17.448], [-6.941, -8.311, 17.618], [-8.196, -4.358, 17.588], [-1.857, -0.477, 17.591], [-10.934, -11.526, 18.901], [-4.507, -7.607, 18.959], [-5.762, -3.78, 19.003], [-8.502, -10.921, 20.251], [-9.743, -6.921, 20.19], [-3.234, -3.222, 20.196], [-2.067, -0.683, 20.359], [-7.268, -8.409, 20.361], [-8.375, -4.535, 20.338], [-4.701, -9.785, 20.693], [-5.934, -5.962, 20.779], [-7.184, -2.065, 20.798]]}, "structure_relaxed_in_r2scan": {"lattice_angstrom": [[-7.707, 0.0, 0.0], [-3.854, -11.561, 0.0], [0.854, 3.902, 36.688]], "species": ["Ti", "Ti", "Ti", "Sb", "Sb", "Sb", "Sb", "Ti", "Ti", "Sb", "Ti", "Sb", "Ti", "Ti", "Ti", "P", "P", "Ti", "P", "P", "P", "P", "Ti", "Ga", "Ga", "Ga", "Ga", "Ga", "Ga", "P", "P", "P", "P", "P", "P", "Ga", "Ga", "Ga", "Ga", "Ga", "Ga", "P", "P", "P", "P", "P", "P", "Ga", "Ga", "Ga", "Ga", "Ga", "Ga", "P", "P", "P", "P", "P", "P", "Ga", "Ga", "Ga", "Ga", "Ga", "Ga", "P", "P", "P", "P", "P", "P", "Ga", "Ga", "Ga", "Ga", "Ga", "Ga", "P", "P", "P", "P", "P", "P", "Ga", "Ga", "Ga", "Ga", "Ga", "Ga", "P", "P", "P", "P", "P", "P", "Ga", "Ga", "Ga", "Ga", "Ga", "Ga", "P", "P", "P", "P", "P", "P", "Ga", "Ga", "Ga", "Ga", "Ga", "Ga", "P", "Ti", "P", "P", "P", "P", "P", "Ti", "Ti", "Ti", "Ti", "Sb", "Sb", "Ti", "Sb", "Ti", "Ti", "Sb", "Sb", "Sb", "Ti", "Ti", "Ti", "Sb", "Sb", "Sb", "Ti", "Ti", "Ti", "Sb", "Sb", "Sb", "Ti", "Ti", "Ti", "Sb", "Sb", "Sb", "Ti", "Ti", "Ti", "Sb", "Sb", "Sb"], "cartesian_positions_angstrom": [[-6.96, -1.379, -14.754], [-4.328, -9.238, -14.663], [-5.484, -5.555, -14.679], [-4.434, -0.982, -13.545], [-9.473, -8.581, -13.524], [-3.001, -4.9, -13.507], [-6.849, -3.661, -13.258], [-7.095, -10.056, -13.065], [-1.823, -2.4, -13.097], [-4.578, -11.39, -12.934], [-8.187, -6.079, -12.926], [-5.806, -7.611, -12.82], [-9.794, -10.749, -11.743], [-3.376, -7.174, -11.772], [-4.35, -3.278, -11.613], [-5.812, -1.49, -10.761], [-2.411, -2.127, -10.713], [-7.785, -2.938, -10.853], [-7.557, -9.975, -10.5], [-7.861, -5.449, -10.406], [-3.644, -9.287, -10.404], [-3.994, -5.384, -10.212], [-3.962, -0.615, -9.553], [-5.631, -9.571, -9.099], [-9.513, -9.534, -8.997], [-5.956, -5.749, -8.989], [-1.99, -5.66, -8.943], [-1.357, -1.991, -8.606], [-6.456, -1.994, -8.576], [-5.766, -11.496, -7.58], [-9.594, -11.508, -7.531], [-5.794, -7.705, -7.608], [-9.577, -7.648, -7.572], [-5.837, -3.915, -7.441], [-1.954, -3.877, -7.386], [-7.682, -7.698, -6.17], [-7.73, -3.887, -6.073], [-3.847, -7.704, -6.214], [-3.9, -3.853, -6.109], [-3.827, -0.002, -6.116], [-7.71, 0.022, -6.11], [-7.708, -5.781, -4.769], [-7.708, -1.927, -4.769], [-3.854, -5.781, -4.769], [-3.854, -1.927, -4.769], [-7.708, -9.634, -4.769], [-3.854, -9.634, -4.769], [-5.781, -9.634, -3.406], [-5.781, -5.781, -3.406], [-9.634, -9.634, -3.406], [-1.927, -5.781, -3.406], [-1.927, -1.927, -3.406], [-5.781, -1.927, -3.406], [-5.781, -7.708, -2.044], [-5.781, -3.854, -2.044], [-9.634, -7.708, -2.044], [-1.927, -3.854, -2.044], [-1.927, 0.0, -2.044], [-5.781, 0.0, -2.044], [-3.854, -11.561, -0.681], [-3.854, -7.708, -0.681], [-7.708, -11.561, -0.681], [-7.708, -7.708, -0.681], [-7.708, -3.854, -0.681], [-3.854, -3.854, -0.681], [-3.854, -9.634, 0.681], [-3.854, -5.781, 0.681], [-7.708, -9.634, 0.681], [-7.708, -5.781, 0.681], [-7.708, -1.927, 0.681], [-3.854, -1.927, 0.681], [-5.781, -1.927, 2.044], [-9.634, -9.634, 2.044], [-1.927, -1.927, 2.044], [-5.781, -9.634, 2.044], [-5.781, -5.781, 2.044], [-9.634, -5.781, 2.044], [-5.781, 0.0, 3.406], [-9.634, -7.708, 3.406], [-1.927, 0.0, 3.406], [-5.781, -7.708, 3.406], [-5.781, -3.854, 3.406], [-1.927, -3.854, 3.406], [-3.854, -3.854, 4.769], [-7.708, -11.561, 4.769], [-7.708, -3.854, 4.769], [-3.854, -11.561, 4.769], [-3.854, -7.708, 4.769], [-7.708, -7.708, 4.769], [-3.878, -1.919, 6.137], [-7.662, -9.624, 6.164], [-7.651, -1.934, 6.124], [-3.844, -9.634, 6.111], [-3.972, -5.785, 6.1], [-7.699, -5.771, 6.136], [-9.719, -5.813, 7.336], [-1.893, -1.902, 7.407], [-9.639, -9.61, 7.471], [-5.706, -9.618, 7.55], [-5.772, -1.953, 7.596], [-5.826, -5.775, 7.627], [-2.181, -3.867, 8.641], [-9.63, -7.636, 8.772], [-1.782, -0.052, 8.858], [-9.722, -11.509, 8.86], [-5.676, -7.72, 8.987], [-5.834, -3.85, 9.054], [-8.008, -4.084, 9.91], [-7.676, -11.464, 9.95], [-7.735, -7.796, 10.156], [-3.689, -7.399, 10.352], [-0.042, -0.14, 10.594], [-3.232, -3.315, 10.703], [-7.519, -5.815, 11.495], [-5.705, -4.027, 11.705], [-1.181, -2.368, 11.567], [-7.106, -10.168, 11.784], [-4.933, -1.765, 11.81], [-3.654, -5.379, 11.85], [-10.388, -8.788, 11.961], [-9.508, -11.006, 12.146], [-2.751, -0.818, 12.877], [-9.109, -4.512, 12.811], [-8.085, -8.142, 12.761], [-5.45, -7.81, 13.994], [-0.162, -0.086, 13.995], [-5.332, -1.571, 14.238], [-6.67, -3.988, 14.281], [-4.143, -5.334, 14.327], [-10.619, -9.066, 14.355], [-8.084, -10.543, 14.663], [-2.83, -2.894, 14.732], [-9.31, -6.62, 14.737], [-5.511, -9.966, 15.769], [-6.759, -6.19, 15.92], [-8.085, -2.144, 15.872], [-10.809, -9.339, 17.175], [-4.326, -5.489, 17.179], [-5.603, -1.668, 17.148], [-8.276, -10.732, 17.434], [-9.484, -6.884, 17.455], [-3.049, -3.016, 17.466], [-6.944, -8.311, 17.639], [-8.202, -4.383, 17.62], [-1.836, -0.504, 17.64], [-10.914, -11.532, 18.928], [-4.518, -7.625, 18.964], [-5.759, -3.808, 18.983], [-8.459, -10.93, 20.236], [-9.745, -6.979, 20.184], [-3.254, -3.239, 20.198], [-2.018, -0.743, 20.403], [-7.25, -8.409, 20.38], [-8.427, -4.573, 20.371], [-4.691, -9.801, 20.704], [-5.947, -5.964, 20.772], [-7.185, -2.118, 20.775]]}}, {"contact_face": "(10-10)", "contact_strains_percent": [-5.0, -6.5], "area_angstrom2": 89.1, "formula": "Ga48P54Sb24Ti36", "electron_barrier_eV": 0.99, "hole_barrier_eV": 1.24, "interface_energy_J_per_m2": 0.34, "rough_electron_barriers_at_the_semiconductors_upper_and_lower_faces_from_the_field_in_its_middle_eV": [0.8, 1.19], "depth_of_the_deepest_atom_whose_bonding_differs_from_the_bulks_angstrom": 4.0, "k_mesh": [4, 2, 1], "largest_force_eV_per_angstrom": 0.085, "relaxation_settled": true, "thickest_mixed_layer_angstrom": 1.7, "contact_atoms": 60, "contact_atoms_over_3.6_angstrom_from_the_semiconductors": 32, "structure_from_the_learned_potential": {"lattice_angstrom": [[7.707, 0.0, 0.0], [0.0, 11.561, 0.0], [-2.453, 4.712, 36.252]], "species": ["Sb", "Sb", "Sb", "Sb", "Sb", "Sb", "Sb", "Sb", "Ti", "Ti", "Ti", "Ti", "Ti", "Ti", "Ti", "Ti", "P", "P", "P", "P", "P", "P", "Ti", "Ti", "Ga", "Ga", "Ga", "Ga", "Ga", "Ga", "P", "P", "P", "P", "P", "P", "Ga", "Ga", "Ga", "Ga", "Ga", "Ga", "P", "P", "P", "P", "P", "P", "Ga", "Ga", "Ga", "Ga", "Ga", "Ga", "P", "P", "P", "P", "P", "P", "Ga", "Ga", "Ga", "Ga", "Ga", "Ga", "P", "P", "P", "P", "P", "P", "Ga", "Ga", "Ga", "Ga", "Ga", "Ga", "P", "P", "P", "P", "P", "P", "Ga", "Ga", "Ga", "Ga", "Ga", "Ga", "P", "P", "P", "P", "P", "P", "Ga", "Ga", "Ga", "Ga", "Ga", "Ga", "P", "P", "P", "P", "P", "P", "Ga", "Ga", "Ga", "Ga", "Ti", "Ga", "Ti", "Ga", "P", "P", "P", "P", "P", "P", "Ti", "Ti", "Ti", "Ti", "Ti", "Ti", "Ti", "Ti", "Sb", "Sb", "Sb", "Sb", "Sb", "Sb", "Sb", "Sb", "Ti", "Ti", "Ti", "Ti", "Ti", "Ti", "Ti", "Ti", "Sb", "Sb", "Sb", "Sb", "Sb", "Sb", "Sb", "Sb", "Ti", "Ti", "Ti", "Ti", "Ti", "Ti", "Ti", "Ti"], "cartesian_positions_angstrom": [[2.487, 4.639, -14.086], [6.346, 4.633, -14.09], [6.346, 10.776, -14.034], [2.492, 10.781, -14.035], [4.415, 7.686, -13.082], [0.562, 7.699, -13.08], [0.542, 1.926, -13.107], [4.395, 1.906, -13.101], [6.332, 9.184, -11.747], [2.49, 9.185, -11.75], [2.486, 6.199, -11.75], [6.35, 6.198, -11.758], [6.311, 0.471, -11.401], [2.452, 0.473, -11.4], [2.459, 3.366, -11.418], [6.311, 3.365, -11.42], [0.56, 10.333, -10.715], [4.421, 5.054, -10.736], [0.562, 5.054, -10.722], [4.411, 10.335, -10.705], [0.215, 1.925, -10.11], [4.066, 1.925, -10.107], [0.544, 7.693, -10.053], [4.399, 7.687, -10.054], [2.314, 5.81, -8.969], [6.162, 5.801, -8.973], [2.302, 9.609, -8.971], [6.162, 9.601, -8.97], [2.141, 1.928, -8.631], [5.996, 1.923, -8.633], [1.642, 7.705, -7.574], [5.497, 7.699, -7.575], [2.066, 11.46, -7.483], [5.92, 11.456, -7.485], [5.921, 3.95, -7.485], [2.068, 3.956, -7.485], [3.964, -0.019, -6.113], [3.964, 3.874, -6.114], [3.653, 7.708, -6.127], [0.109, -0.018, -6.113], [0.111, 3.874, -6.114], [-0.202, 7.708, -6.126], [3.854, 1.927, -4.769], [3.854, 5.781, -4.769], [3.854, 9.634, -4.769], [0.0, 1.927, -4.769], [0.0, 5.781, -4.769], [0.0, 9.634, -4.769], [5.781, 9.634, -3.406], [5.781, 1.927, -3.406], [5.781, 5.781, -3.406], [1.927, 9.634, -3.406], [1.927, 1.927, -3.406], [1.927, 5.781, -3.406], [5.781, 0.0, -2.044], [5.781, 3.854, -2.044], [5.781, 7.708, -2.044], [1.927, 0.0, -2.044], [1.927, 3.854, -2.044], [1.927, 7.708, -2.044], [0.0, 7.708, -0.681], [0.0, 0.0, -0.681], [0.0, 3.854, -0.681], [3.854, 7.708, -0.681], [3.854, 0.0, -0.681], [3.854, 3.854, -0.681], [0.0, 9.634, 0.681], [0.0, 1.927, 0.681], [0.0, 5.781, 0.681], [3.854, 9.634, 0.681], [3.854, 1.927, 0.681], [3.854, 5.781, 0.681], [1.927, 5.781, 2.044], [1.927, 9.634, 2.044], [1.927, 1.927, 2.044], [5.781, 5.781, 2.044], [5.781, 9.634, 2.044], [5.781, 1.927, 2.044], [1.927, 7.708, 3.406], [1.927, 0.0, 3.406], [1.927, 3.854, 3.406], [5.781, 7.708, 3.406], [5.781, 0.0, 3.406], [5.781, 3.854, 3.406], [3.854, 3.854, 4.769], [3.854, 7.708, 4.769], [3.854, 0.0, 4.769], [7.708, 3.854, 4.769], [7.708, 7.708, 4.769], [7.708, 0.0, 4.769], [3.82, 5.741, 6.174], [3.846, 9.635, 6.111], [3.866, 1.962, 6.182], [7.692, 5.768, 6.133], [7.711, 9.635, 6.113], [7.742, 1.938, 6.142], [5.778, 9.707, 7.419], [5.777, 5.677, 7.479], [1.927, 9.667, 7.45], [5.825, 1.991, 7.504], [1.876, 5.685, 7.529], [1.939, 2.011, 7.56], [1.882, 7.701, 8.734], [5.736, 7.709, 8.763], [1.964, 0.016, 8.82], [5.818, 0.024, 8.822], [1.65, 3.867, 9.004], [6.196, 3.803, 9.06], [0.011, 7.845, 10.087], [3.732, 7.83, 10.113], [3.896, 11.492, 10.142], [0.043, 11.485, 10.146], [5.642, 5.847, 10.433], [2.847, 4.096, 10.994], [0.109, 3.786, 11.042], [5.115, 3.318, 11.154], [3.87, 9.608, 11.592], [0.013, 9.594, 11.608], [7.679, 6.232, 11.866], [0.088, 1.292, 12.041], [3.794, 6.434, 12.087], [3.973, 1.134, 12.154], [1.956, 8.179, 12.862], [5.789, 8.137, 12.884], [1.963, 10.953, 12.88], [5.823, 10.914, 12.897], [5.787, 5.218, 13.126], [2.019, 2.313, 13.166], [1.861, 5.293, 13.178], [5.868, 2.207, 13.334], [0.035, 9.528, 14.581], [3.879, 9.54, 14.587], [0.037, 3.78, 14.529], [3.876, 3.81, 14.543], [5.813, 6.786, 15.505], [1.968, 0.712, 15.469], [1.964, 6.829, 15.52], [5.812, 0.635, 15.54], [0.024, 2.26, 16.809], [0.016, 8.115, 17.069], [3.898, 2.265, 16.811], [3.909, 8.115, 17.063], [0.058, 5.219, 16.865], [0.076, 11.001, 17.061], [3.885, 5.215, 16.893], [3.856, 11.002, 17.069], [1.96, 3.662, 18.268], [1.962, 9.563, 18.392], [5.822, 3.68, 18.267], [5.817, 9.611, 18.38], [0.041, 6.565, 19.326], [0.036, 0.931, 19.451], [3.89, 6.58, 19.332], [3.891, 0.937, 19.452], [5.822, 2.363, 20.896], [5.828, 8.045, 20.628], [1.963, 2.362, 20.907], [1.961, 8.036, 20.659], [5.818, 5.167, 20.662], [5.815, 10.949, 20.863], [1.971, 5.162, 20.654], [1.967, 10.946, 20.846]]}, "structure_relaxed_in_r2scan": {"lattice_angstrom": [[7.707, 0.0, 0.0], [0.0, 11.561, 0.0], [-2.979, 4.689, 36.339]], "species": ["Sb", "Sb", "Sb", "Sb", "Sb", "Sb", "Sb", "Sb", "Ti", "Ti", "Ti", "Ti", "Ti", "Ti", "Ti", "Ti", "P", "P", "P", "P", "P", "P", "Ti", "Ti", "Ga", "Ga", "Ga", "Ga", "Ga", "Ga", "P", "P", "P", "P", "P", "P", "Ga", "Ga", "Ga", "Ga", "Ga", "Ga", "P", "P", "P", "P", "P", "P", "Ga", "Ga", "Ga", "Ga", "Ga", "Ga", "P", "P", "P", "P", "P", "P", "Ga", "Ga", "Ga", "Ga", "Ga", "Ga", "P", "P", "P", "P", "P", "P", "Ga", "Ga", "Ga", "Ga", "Ga", "Ga", "P", "P", "P", "P", "P", "P", "Ga", "Ga", "Ga", "Ga", "Ga", "Ga", "P", "P", "P", "P", "P", "P", "Ga", "Ga", "Ga", "Ga", "Ga", "Ga", "P", "P", "P", "P", "P", "P", "Ga", "Ga", "Ga", "Ga", "Ti", "Ga", "Ti", "Ga", "P", "P", "P", "P", "P", "P", "Ti", "Ti", "Ti", "Ti", "Ti", "Ti", "Ti", "Ti", "Sb", "Sb", "Sb", "Sb", "Sb", "Sb", "Sb", "Sb", "Ti", "Ti", "Ti", "Ti", "Ti", "Ti", "Ti", "Ti", "Sb", "Sb", "Sb", "Sb", "Sb", "Sb", "Sb", "Sb", "Ti", "Ti", "Ti", "Ti", "Ti", "Ti", "Ti", "Ti"], "cartesian_positions_angstrom": [[3.054, 4.794, -14.256], [6.908, 4.794, -14.26], [6.908, 10.613, -14.228], [3.056, 10.616, -14.226], [4.929, 7.709, -13.213], [1.074, 7.716, -13.208], [1.15, 1.93, -13.195], [5.002, 1.922, -13.19], [6.851, 9.169, -11.761], [3.006, 9.169, -11.761], [3.001, 6.243, -11.773], [6.86, 6.243, -11.772], [6.915, 0.407, -11.729], [3.052, 0.407, -11.725], [3.062, 3.448, -11.734], [6.911, 3.448, -11.736], [1.098, 10.47, -10.937], [4.955, 4.942, -10.951], [1.102, 4.937, -10.949], [4.953, 10.478, -10.937], [-0.14, 1.931, -9.966], [3.714, 1.93, -9.964], [0.886, 7.706, -10.175], [4.739, 7.7, -10.175], [2.554, 5.794, -8.994], [6.409, 5.795, -8.993], [2.552, 9.618, -8.987], [6.404, 9.618, -8.987], [1.802, 1.927, -8.657], [5.657, 1.927, -8.658], [1.78, 7.705, -7.61], [5.635, 7.706, -7.61], [2.008, 11.461, -7.491], [5.862, 11.461, -7.491], [5.862, 3.955, -7.492], [2.008, 3.955, -7.492], [3.911, -0.026, -6.127], [3.91, 3.88, -6.128], [3.756, 7.707, -6.175], [0.057, -0.026, -6.127], [0.056, 3.88, -6.128], [-0.097, 7.707, -6.175], [3.854, 1.927, -4.769], [3.854, 5.781, -4.769], [3.854, 9.634, -4.769], [0.0, 1.927, -4.769], [0.0, 5.781, -4.769], [0.0, 9.634, -4.769], [5.781, 9.634, -3.406], [5.781, 1.927, -3.406], [5.781, 5.781, -3.406], [1.927, 9.634, -3.406], [1.927, 1.927, -3.406], [1.927, 5.781, -3.406], [5.781, 0.0, -2.044], [5.781, 3.854, -2.044], [5.781, 7.708, -2.044], [1.927, 0.0, -2.044], [1.927, 3.854, -2.044], [1.927, 7.708, -2.044], [0.0, 7.708, -0.681], [0.0, 0.0, -0.681], [0.0, 3.854, -0.681], [3.854, 7.708, -0.681], [3.854, 0.0, -0.681], [3.854, 3.854, -0.681], [0.0, 9.634, 0.681], [0.0, 1.927, 0.681], [0.0, 5.781, 0.681], [3.854, 9.634, 0.681], [3.854, 1.927, 0.681], [3.854, 5.781, 0.681], [1.927, 5.781, 2.044], [1.927, 9.634, 2.044], [1.927, 1.927, 2.044], [5.781, 5.781, 2.044], [5.781, 9.634, 2.044], [5.781, 1.927, 2.044], [1.927, 7.708, 3.406], [1.927, 0.0, 3.406], [1.927, 3.854, 3.406], [5.781, 7.708, 3.406], [5.781, 0.0, 3.406], [5.781, 3.854, 3.406], [3.854, 3.854, 4.769], [3.854, 7.708, 4.769], [3.854, 0.0, 4.769], [7.708, 3.854, 4.769], [7.708, 7.708, 4.769], [7.708, 0.0, 4.769], [3.82, 5.749, 6.167], [3.837, 9.635, 6.118], [3.879, 1.959, 6.167], [7.699, 5.765, 6.131], [7.707, 9.634, 6.125], [7.749, 1.942, 6.135], [5.766, 9.705, 7.441], [5.777, 5.692, 7.478], [1.922, 9.658, 7.48], [5.836, 2.013, 7.506], [1.879, 5.705, 7.546], [1.951, 2.025, 7.546], [1.855, 7.7, 8.803], [5.717, 7.691, 8.735], [1.954, 0.04, 8.812], [5.795, 0.051, 8.825], [1.749, 3.876, 8.998], [6.173, 3.82, 9.059], [-0.055, 7.851, 10.16], [3.738, 7.812, 10.16], [3.869, 11.496, 10.163], [0.03, 11.48, 10.136], [5.706, 5.896, 10.512], [2.841, 4.011, 11.039], [0.121, 3.83, 11.026], [5.158, 3.336, 11.134], [3.887, 9.623, 11.577], [0.074, 9.646, 11.626], [7.736, 6.222, 11.93], [0.106, 1.252, 12.065], [3.88, 6.456, 12.162], [4.0, 1.034, 12.245], [2.009, 8.163, 12.892], [5.876, 8.097, 12.862], [2.03, 10.926, 12.936], [5.852, 10.9, 12.949], [5.811, 5.172, 13.135], [2.055, 2.308, 13.121], [1.926, 5.261, 13.175], [5.891, 2.193, 13.304], [0.077, 9.478, 14.599], [3.947, 9.48, 14.606], [0.081, 3.736, 14.521], [3.911, 3.761, 14.568], [5.849, 6.743, 15.505], [2.013, 0.736, 15.502], [2.01, 6.779, 15.524], [5.849, 0.671, 15.576], [0.07, 2.244, 16.865], [0.056, 8.063, 17.05], [3.935, 2.25, 16.903], [3.949, 8.06, 17.051], [0.083, 5.209, 16.858], [0.107, 10.95, 17.034], [3.931, 5.208, 16.912], [3.896, 10.952, 17.037], [1.992, 3.719, 18.263], [2.002, 9.501, 18.367], [5.87, 3.72, 18.268], [5.855, 9.539, 18.361], [0.078, 6.556, 19.36], [0.071, 0.886, 19.378], [3.928, 6.573, 19.372], [3.933, 0.876, 19.387], [5.857, 2.308, 20.756], [5.863, 8.04, 20.701], [2.002, 2.309, 20.749], [1.999, 8.035, 20.718], [5.856, 5.156, 20.722], [5.861, 10.96, 20.761], [2.007, 5.156, 20.723], [1.999, 10.959, 20.747]]}}], "notes_on_the_results": {"notes": ["in cells 1 and 2 the two interfaces together are rich in the semiconductor's anions, as the search could choose among a face's endings and add atoms; a real contact with fewer to draw on could have another barrier", "in 1 of its 2 cells the two crystals have mixed, so the interface isn't abrupt: the barrier there is that of the mixed layer found, and not of the contact's own crystal and face, and the interface energy includes the heat of that reaction, as far as this thin cell and short search let it go", "the search could add or remove atoms at the chemical potentials given, as if from a reservoir, and the interface energy includes what that gained; had the two crystals been their only source, with pure elements left over, the same cells would give 1.20 J/m², or less if those elements reacted in turn"]}, "run_times": ["structure search with the learned potential PET-MAD, 2 runs (157 to 162 atoms): 805 to 945 s each on 16 vCPUs (AMD EPYC).", "r²SCAN relaxation in our DFT code, 2 runs (157 to 162 atoms): 231 to 561 s each on 16 vCPUs (AMD EPYC, Intel Xeon).", "r²SCAN single point in our DFT code (157 atoms): 864 s on 16 vCPUs (Intel Xeon).", "r²SCAN single point in our DFT code (162 atoms): 207 s on 16 vCPUs (Intel Xeon)."]}